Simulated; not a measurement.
{"formula": "CuCoCrF6", "space_group": "P-31c", "property": "Bader charges", "method": {"name": "r²SCAN+U (U = 2.3 eV on Co and 1 eV on Cr), with Bader's analysis of the density", "program": "our DFT code", "known_error": "In our tests on over 100 crystals, our DFT code's and VASP's mean charges of an element differed by 0.01 e in the median, and by about 0.3 e at most, in perchlorates, where our DFT code's match a calculation with all the electrons."}, "notes": ["A Bader charge is not an oxidation state: in a salt it's usually smaller, and in an alloy it also counts how the atoms share the space.", "Our own script averages the atoms' charges, and gives any maximum of the density on a bond between two like atoms of a non-metal or metalloid to those atoms.", "The remaining notes are on the crystal's structure and ground state.", "In our tests on five chlorides and bromides, the gap in r²SCAN with a U was up to 1.5 eV too narrow. We have tested no fluoride, whose gap may be several eV too narrow.", "r²SCAN+U can choose the wrong magnetic order, or give one to a crystal that really has none."], "caution": "The crystal's structure or ground state is in some doubt; see the notes after the results.", "structure": {"cell": {"a": 5.225, "c": 9.051}, "sites": [["Cu", "2b", 0, 0, 0], ["Co", "2c", "1/3", "2/3", 0.25], ["Cr", "2d", "2/3", "1/3", 0.25], ["F", "12i", 0.017, 0.3584, 0.6353]], "relaxed_in": "r²SCAN+U (U = 2.3 eV on Co and 1 eV on Cr)", "starting_structure": "a calculated one from the Alexandria database"}, "values": {"mean_charges_e": {"Cu": 0.95, "Co": 1.54, "Cr": 2.0, "F": -0.75}, "mean_basin_volumes_Å3": {"Cu": 12.0, "Co": 9.4, "Cr": 7.7, "F": 13.0}}, "ground_state": {"method": "r²SCAN+U", "program": "our DFT code", "energy_above_hull_meV_per_atom": 111, "magnetic_order": "ferromagnetic", "kind_of_order_is_decided_in_this_method": false}, "notes_on_the_results": {"notes": ["The remaining notes are on the crystal's structure and ground state.", "The magnetic order is undecided, since the lowest states are too close to rank with confidence.", "The gap depends on the order: in r²SCAN+U and on the same k-points, another state, with opposed spins and no net moment, has a gap that is 0.09 eV wider."]}, "run_times": {"this_property": ["Our DFT code, r²SCAN+U single point with Bader charges (18 atoms, 196 k-points, spin-polarised): 35 s on 16 vCPUs (AMD EPYC)."]}}